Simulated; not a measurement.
{"formula": "NaCuZr2F11", "space_group": "P-1", "property": "lattice thermal conductivity", "of": {"temperature_K": 300}, "method": {"name": "the phonons' Boltzmann equation with three-phonon, four-phonon and isotope scattering but none by spins, and wave-like tunnelling between branches, on forces from r²SCAN", "program": "The DFT code, phono3py 4.13 and FourPhonon 1.3, with our own scripts for the force constants", "known_error": "In our tests near 300 K, some in PBEsol, crystals that were too anharmonic for this method or had imaginary modes came out at 0.3 to 4 times the measured value."}, "notes": ["The crystal is taken as perfectly ordered, and any mixing of its elements on one kind of site, as in a solid solution, would usually lower the conductivity, and greatly if their masses differ widely.", "The forces are those of the ferromagnetic state that was calculated, at 0 K. Heat that the spins carry is left out, and so is their scattering of phonons. That scattering would lower the lattice's part, above all where the spins are disordered. In our test at 300 K, MnF₂, MnO and MnTe, and NiO and Fe₂O₃ with a U, came out at 0.7 to 1.4 times their measured conductivities, but Cr₂O₃ at 3.4 times.", "An element's sites are numbered in the order in which the structure lists them.", "Wavevectors q are in the reciprocal axes of the conventional cell.", "The remaining notes are on the crystal's structure and ground state.", "r²SCAN can choose the wrong magnetic order, or give one to a crystal that really has none."], "caution": "Some of these results are doubtful; see the notes after them.", "values": {"conductivity_W_per_m_K": null}, "structure": {"cell": {"a": 5.426, "b": 5.776, "c": 7.657, "alpha": 110.5, "beta": 96.31, "gamma": 106.27}, "sites": [["Na", "1a", 0, 0, 0], ["Cu", "1g", 0, 0.5, 0.5], ["Zr", "2i", 0.4853, 0.2679, 0.7636], ["F", "1f", 0.5, 0, 0.5], ["F", "2i", 0.1997, 0.9326, 0.7226], ["F", "2i", 0.2013, 0.3802, 0.6512], ["F", "2i", 0.2542, 0.5098, 0.3481], ["F", "2i", 0.2247, 0.8011, 0.1145], ["F", "2i", 0.3612, 0.3316, 0.0294]], "relaxed_in": "r²SCAN", "starting_structure": "a calculated one from the Materials Project"}, "ground_state": {"method": "r²SCAN", "program": "dft", "energy_above_hull_meV_per_atom": 13, "magnetic_order": "ferromagnetic", "kind_of_order_is_decided_in_this_method": false}, "notes_on_the_results": {"notes": ["The conductivity isn't settled, since at 300 K the calculated widths of its phonons are on average 16.2% of their frequencies, counting none as over 100%, and we trust this perturbation theory only up to 8%. Without four-phonon scattering, whose calculated rates are unsure once they are so high, the mean width would be 8.2%. The fitted force constants give no imaginary phonon.", "The solution itself came to 1.07 W/(m K), as a mean over directions. That and the figures below may be far off, and count as no values. In our tests, crystals that were too anharmonic mostly came out at 0.4 to 0.9 times their measured conductivities, but CuI at 4 times. The force constants were fitted to the forces in 142 randomly displaced supercells, with Born charges found by perturbation theory with PBEsol+U, on the crystal as relaxed in that, with a U of 7 eV on Cu.", "By direction, the solution came to 1.09 W/(m K) along a, 1.05 along b and 1.20 along c, and its principal values are 0.82, 1.19 and 1.20. The lowest lies 32° from the normal to a and c.", "The heat capacity is 2.50 MJ/(m³ K). In displacements as large as classical thermal motion's, the cubic forces are 19% of the harmonic ones. The strongest bonds set that figure, which says little of a loosely held atom. Over all the modes, most of which carry little heat, the phonons' widths are on average 16.2% of their frequencies, and would be 8.2% without four-phonon scattering. Four-phonon collisions make 34% of the scattering of those that carry the heat.", "Half of the heat is carried by phonons below 97 cm⁻¹, and nine tenths below 429, in a spectrum that reaches 667. Half is carried by free paths of over 0.62 nm, in modes that hold 4.8% of the heat capacity. Half is carried by phonons that are faster than 2.0 km/s, and half by those that live longer than 0.34 ps. These medians follow whichever modes still carry the heat, so more scattering can raise them.", "By frequency, in steps of 100 cm⁻¹ from zero, the shares of the heat are 50, 15, 16, 7, 7 and 3%, with 2% above 600. By branch, counted from the lowest at each wavevector, the first 6 carry 18, 16, 8, 3, 2 and 1%, and the other 39 together 52%.", "These are the 8 modes with the largest shares of the heat on this mesh of 567 wavevectors, each with its number of equivalent wavevectors, its frequency, speed and lifetime, and their joint share: branch 1 at q = (0, 1/9, 0), ×2, 17 cm⁻¹, 4.1 km/s, 15 ps, 7.0%; branch 2 at q = (0, 0, 1/7), ×2, 17 cm⁻¹, 4.0 km/s, 7.7 ps, 3.5%; branch 1 at q = (1/9, −1/9, 1/7), ×2, 16 cm⁻¹, 4.3 km/s, 5.7 ps, 2.9%; branch 2 at q = (0, 1/9, 0), ×2, 24 cm⁻¹, 3.5 km/s, 4.3 ps, 1.6%; branch 1 at q = (0, 1/9, −1/7), ×2, 17 cm⁻¹, 3.4 km/s, 3.5 ps, 1.2%; branch 2 at q = (1/9, −1/9, 0), ×2, 33 cm⁻¹, 4.4 km/s, 1.8 ps, 1.1%; branch 2 at q = (0, 1/9, −1/7), ×2, 29 cm⁻¹, 4.0 km/s, 2.1 ps, 1.0%; branch 3 at q = (1/9, 0, 0), ×2, 28 cm⁻¹, 3.9 km/s, 2.1 ps, 1.0%. The modes nearest Γ also stand for the longer waves that the mesh misses, so their shares, and those of the lowest frequencies, depend on the mesh. The four-phonon rates are sampled at random, so the lifetime and share of a mode that is scattered mostly that way can be far off.", "It would be 33% higher without four-phonon scattering, the same with one isotope of each element, and the same by relaxation times, which treat every collision as resisting the flow. Tunnelling between modes gives 60% of it, or 0.64 W/(m K), which is left out of the shares of the heat above. Our own correction for the longest sound waves, which phono3py's mesh samples poorly, gives 4% of the conductivity. In grains of 100 nm, whose walls scatter every phonon, it is 1.04 W/(m K), or 97% as much. That includes 0.64 W/(m K) of tunnelling, which was calculated again with the walls' scattering added to the modes' widths. Of the heat in those grains, tunnelling aside, half is carried below 118 cm⁻¹ and nine tenths below 439, and the lowest three branches carry 37%. With tunnelling, the conductivity within such a grain is 1.06 W/(m K) along a, 1.00 along b and 1.17 along c. Tunnelling isn't calculated again for the mean values without four-phonon scattering and with one isotope of each element, but is held at 0.64 W/(m K).", "By the fitted force constants, the lowest optical mode at Γ is 48 cm⁻¹, with 95% of its kinetic energy on F (42% on F1 and 41% on F5); and the lowest mode of the waves that double the cell, at q = (1/2, 0, 0), is 29 cm⁻¹, with 97% of its kinetic energy on F (37% on F5 and 35% on F1). Under 40 cm⁻¹ the fit can be off by tens of cm⁻¹, and can hide a weak instability. A mode can be low because its atoms are heavy, so these shares needn't show which atom is held most loosely.", "At 300 K its phonons are strongly damped. Heat then also shifts their frequencies, which is left out, and can change the value by a third or more.", "A separate calculation of its harmonic spectrum, by frozen waves, found no imaginary mode at its own wavevectors.", "The remaining notes are on the crystal's structure and ground state.", "The magnetic order is undecided, since the lowest states are too close to rank with confidence.", "Without a U, the gap in r²SCAN of a compound with moments on an open d shell can be several times too narrow."]}, "run_times": {"this_property": ["Drawing of randomly displaced supercells: 2 s on 4 vCPUs (AMD EPYC).", "r²SCAN single point, 146 runs (spin-polarised): from 13 s (45 atoms, 2×2×2 k-mesh) to 52 s (75 atoms, 12 k-points) on 16 vCPUs (AMD EPYC), summing to 62 min.", "PBEsol+U single point, 4 runs (15 atoms, spin-polarised): from 10 s (36 k-points, light settings) to 20 s (60 k-points) on 4 vCPUs (AMD EPYC), summing to 59 s.", "PBEsol+U single point (15 atoms, 210 k-points, spin-polarised): 18 s on 16 vCPUs (AMD EPYC).", "PBEsol+U search for the lowest filling of the orbitals, 2 runs (15 atoms, 18 k-points, spin-polarised, light settings): 9 to 17 s each on 4 vCPUs (AMD EPYC).", "PBEsol+U relaxation (15 atoms, 60 k-points, spin-polarised, 8 steps): 20 s on 16 vCPUs (AMD EPYC).", "PBEsol+U single point with band energies, 2 runs (15 atoms, 210 k-points, spin-polarised): 21 s (bands at 68 k-points) and 25 s (bands at 187 k-points) on 16 vCPUs (AMD EPYC).", "PBEsol+U DFPT permittivity and Born charges with their ground state (15 atoms, 48 k-points, further k-points of its own for the field's response, spin-polarised): 31 s on 16 vCPUs (AMD EPYC).", "phono3py and FourPhonon, phonon Boltzmann transport with three-phonon scattering and randomly sampled four-phonon processes, after a fit of force constants to given forces (15 atoms, 567 three-phonon q-points): 12 min on 16 vCPUs (AMD EPYC).", "Together these used 20 vCPU-hours."]}}